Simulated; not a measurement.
{"formula": "CaMgAu2", "space_group": "R-3m", "property": "relaxed structure and formation energy", "method": {"name": "r²SCAN", "program": "dft", "known_error": "On alloys and other crystals with few anions or none in our tests, it missed measured formation enthalpies by 0.05 eV per atom and volumes by 1.5% on average. Its competing phases and elements may have used any of our builds. Put on one zero, their energies agreed within 0.13 meV per atom in nine of ten, but about one magnetic run in fifty ended in another state."}, "notes": ["A learned potential took the relaxation's first steps, and DFT finished it. No distortion of lower symmetry was looked for, except any that an order of spins or orbitals brings, so the crystal may be unstable against one.", "The values with spin–orbit coupling rest on a further run, with no atom moved. All the others leave it out.", "The hull is built from a list of measured and predicted phases of these elements, in the same method. Most of those were relaxed by a learned potential and then loosely by DFT, which in a few left the potential's cell as it was.", "In our tests the cohesive energies of 22 transition metals missed by 0.4 eV per atom on average, and a compound carries its elements' errors in proportion.", "The states at the Fermi level are averaged over about 0.1 eV.", "The formation energy is relative to fcc Ca, hcp Mg and fcc Au."], "structure": {"cell": {"a": 4.659, "c": 14.086}, "sites": [["Ca", "3a", 0, 0, 0], ["Mg", "3b", 0, 0, 0.5], ["Au", "6c", 0, 0, 0.215]], "relaxed_in": "r²SCAN", "before_relaxation": {"source": "a calculated one from the Alexandria database", "space_group": "R-3m", "cell": {"a": 4.732, "c": 13.744}, "sites": [["Ca", "3a", 0, 0, 0], ["Mg", "3b", 0, 0, 0.5], ["Au", "6c", 0, 0, 0.2216]]}}, "values": {"formation_energy_eV_per_atom": -0.696, "energy_above_hull_meV_per_atom": 36, "cohesive_energy_eV_per_atom": 3.36, "band_gap_eV": 0.0, "states_at_fermi_level_per_eV_per_atom": 0.43, "unenhanced_sommerfeld_coefficient_mJ_per_K2_per_mol_of_atoms": 1.02, "density_g_per_cm3": 8.62, "volume_Å3_per_atom": 22.06, "magnetic_order": "none", "formation_energy_with_spin_orbit_eV_per_atom": -0.702, "band_gap_with_spin_orbit_eV": 0.0, "states_at_fermi_level_with_spin_orbit_per_eV_per_atom": 0.44, "dimensions_of_bonding": 3, "is_polar": false, "nearest_neighbours_Å": {"Mg–Au": 2.77, "Ca–Au": 3.03}, "neighbours": {"Ca": "8 Au (2 at 3.03 and 6 at 3.16 Å) and 6 Mg at 3.57 Å", "Mg": "6 Au at 2.77 Å and 6 Ca at 3.57 Å", "Au": "3 Mg at 2.77 Å, 3 Au at 3.01 Å and 4 Ca (1 at 3.03 and 3 at 3.16 Å)"}, "lowest_mixture_of_other_formulas": [{"formula": "MgAu", "space_group": "Pm-3m", "share_of_atoms": 0.5, "formation_energy_eV_per_atom": -0.61, "structure_is_from": "the Materials Project"}, {"formula": "CaAu", "space_group": "P2_1/m", "share_of_atoms": 0.5, "formation_energy_eV_per_atom": -0.853, "structure_is_by_analogy": true}], "energy_above_that_mixture_meV_per_atom": 36}, "notes_on_the_results": {"notes": ["Another structure of this formula, one from Alexandria in space group P4/mmm, lies 6 meV per atom below the crystal. That structure has a formation energy of −0.702 eV per atom and 20.5 Å³ per atom, and is listed with 4 atoms in its primitive cell. On its own mesh of k-points, that structure's gap is zero in r²SCAN.", "No lower state came from starting with parallel spins."]}, "run_times": {"relaxation_and_ground_state": ["The learned potential PET-MAD, first guess at the structure, which DFT may not use (4 atoms): 25 s on 4 vCPUs (AMD EPYC).", "r²SCAN single point, 4 runs (4 atoms): from 4 s (432 k-points, light settings) to 6 s (432 k-points, spin-polarised, light settings) on 4 vCPUs (AMD EPYC), summing to 20 s.", "r²SCAN relaxation (4 atoms, 448 k-points, 6 steps): 8 s on 4 vCPUs (AMD EPYC).", "r²SCAN relaxation (4 atoms, 14×14×14 k-mesh, 5 steps): 16 s on 16 vCPUs (Intel Xeon).", "r²SCAN single point with band energies (4 atoms, 675 k-points, bands at 288 k-points): 11 s on 4 vCPUs (AMD EPYC).", "r²SCAN single point with density of states (4 atoms, 1,600 k-points): 14 s on 4 vCPUs (AMD EPYC).", "r²SCAN+SOC single point with density of states (4 atoms, 1,600 k-points): 12 s on 16 vCPUs (AMD EPYC).", "Together these used 13 vCPU-minutes."]}}